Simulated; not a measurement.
{"property": "formation energy and charge levels of a defect in a 2D semiconductor or insulator", "host": "monolayer MoTe₂ (2H)", "formula": "MoTe2", "defect": "the atoms of CN on a site of Te", "symbol": "CN_Te", "series": ["Groups on a site of Te, in monolayer MoTe₂, with what is put in changing", "Monolayers with CN on the site of an anion, with the host changing"], "method": "Plane-wave PAW DFT in our DFT code, on a free-standing monolayer that repeats only in its plane, with no symmetry and no vibrations. r²SCAN+rVV10 made 98 rough relaxations in a cell of 36 sites at one k-point, from different sites, remade bonds, random moves and net spins, and from the lowest neutral shapes among 120 relaxations in the learned potential PET-MAD and in another. r²SCAN+rVV10 relaxed the lowest few at each charge in the main cell of 108 sites at Γ, and HSE06, which has no dispersion here, relaxed the lowest few of those, and each charge's shape at the next. r²SCAN+rVV10 also tried HSE06's lowest. rev-vdW-DF2 relaxed only r²SCAN+rVV10's lowest, or failing that HSE06's. Each of these three functionals has its own lattice, which is held. Forces were brought under 0.025 eV/Å. The charges from −2 to +2 were tried. The screened hybrid is a single point on HSE06's structure. It is r²SCAN with a share of exact exchange that follows the sheet's calculated screening, from 5% at short range to 100% at long range. Spin–orbit coupling is only in the values that name it, which are single points with any moment along the normal. Each listed charge's lowest state in the main cell was tested by our DFT code's search for lower electronic states. A charged cell is corrected to a lone defect by our own form of the dielectric-slab correction (after Komsa and others, Phys. Rev. X 4, 031044), with r²SCAN+rVV10's static polarisabilities and the far atoms' potentials.", "lab_check_and_known_error": "This kind missed its lab check for levels, sites and ionisation energies, and passed it for the type of doping. The levels were measured by tunnelling in Mo and W dichalcogenides on substrates, while these sheets are free, and are themselves uncertain by 0.1 to 0.35 eV. With spin–orbit shifts added, HSE06's one-electron levels missed 21 measured depths by 0.30 eV on average (14% of the gap, against a mark of 10%), mostly by being shallower, and ordered 87% of clearly different pairs rightly. Its charge transition levels missed 12 by 0.29 eV (15%), the screened hybrid's by 0.27 (14%), and both ordered only 55% rightly. HSE06 had the measured type of doping in 24 of 26 cases, and the site, shape or spin in 10 of 14, some of them measured on thicker crystals, and two hosts' ionisation energies missed by 3% on average. Before doubtful measurements were set aside those were 25 of 29, 10 of 15 and, for three hosts, 6%. No formation energy was checked against a measurement. In r²SCAN+rVV10, and mostly in Mo and W dichalcogenides, a cell about twice as large moved formation energies and levels by 0.02 eV on average (under 1% of the mean energy or gap), though a shallow carrier's can move by 0.2. In that functional VASP repeated 49 formation energies to 0.02 eV on average (0.7% of their mean size), and 99 levels to under 0.01 eV (0.3% of the gap). In 59 cases from across this kind, a search with three times the starts found an HSE06 state that was over 0.1 eV lower (4% of a typical gap) at 10 of 195 charges, by up to 0.85 eV, though at none in a Mo or W dichalcogenide.", "definitions": "A defect counts as named while its guests stay near their sites and no other atom leaves its own by most of a bond. Other defects of the same atoms, such as swaps, weren't searched in full. Charge transition levels are thermodynamic, between the lowest shapes and spins found at each charge, and include the weakly screened energy of charging a sheet in vacuum. Of the band gaps, only the screened hybrid's and G₀W₀'s have that energy too, so a level just beyond another method's edge (a negative depth) can be inside a free sheet's gap. The screened hybrid's depths can be a few tenths of an eV too large, as its gap is mostly wider than G₀W₀'s and lacks spin–orbit coupling. A substrate or a dielectric would narrow the gap, and make donors and acceptors shallower. A carrier spreads over the cell if its mean weight on the outer half of the atoms is over 60% of that on all. A charge that is only such a carrier isn't counted, and a method that doesn't hold a charge has no value for its levels. A defect that is positive at mid-gap acts as a donor, and one that is negative as an acceptor, while a neutral one may still be a deep trap. There two charges are given where a level lies within 0.1 eV, and a neutral defect's spread carrier counts as given up. The screening length is 2π times the in-plane polarisability. One-electron levels are Kohn–Sham eigenvalues above that method's valence band, aligned by the far atoms with no charge correction. They're among the ten bands on either side of the last filled one, less those that spread over the cell. Without spin or spin–orbit coupling each holds two electrons. HSE06's solid reservoirs have r²SCAN+rVV10's cells, which are scaled to its own minimum unless they hold layers, chains or molecules. In a limit that is rich in one of the host's elements, the monolayer sets the other's, and no further compound is considered. A method in which the monolayer is unstable against its elements has no such limits. Heights count from the bent sheet, and nearest atoms are in Å from the defect's middle, with z along the normal. Moments are Hirshfeld's. A small v is a vacancy.", "notes": ["CN_Te(0) has opposed moments in HSE06, which favours them, so it may be a broken-symmetry stand-in for the true spin state. Its largest moment is 0.7 μB there, and 0.7 in r²SCAN+rVV10.", "CN_Te(-1) has another spin within 0.05 eV in HSE06, so its spin is undecided.", "CN_Te(-1) has opposed moments in HSE06, which favours them, so it may be a broken-symmetry stand-in for the true spin state. Its largest moment is 0.8 μB there, and 0.5 in r²SCAN+rVV10.", "CN_Te(-2) has opposed moments in HSE06, which favours them, so it may be a broken-symmetry stand-in for the true spin state. Its largest moment is 0.8 μB there, and 0.6 in r²SCAN+rVV10.", "At the charge +2, r²SCAN+rVV10 didn't hold a further hole at the defect."], "host_values": {"lattice_constants_Å": {"HSE06": [3.512], "r²SCAN+rVV10": [3.54], "rev-vdW-DF2": [3.538]}, "bonds_in_HSE06_Å": {"Mo–Te": [2.7]}, "band_gap_eV": {"HSE06": 1.57, "screened hybrid": 1.9, "r²SCAN+rVV10": 1.17, "rev-vdW-DF2": 1.11, "r²SCAN+rVV10 with spin–orbit coupling": 1.04, "G₀W₀ from r²SCAN, on HSE06's structure": 1.67}, "valence_band_from_the_vacuum_eV": {"HSE06": -5.22, "screened hybrid": -5.4, "r²SCAN+rVV10": -5.08, "rev-vdW-DF2": -5.08, "r²SCAN+rVV10 with spin–orbit coupling": -4.95}, "static_screening_length_in_r²SCAN+rVV10_Å": 67.6, "carriers_trapped_by_the_perfect_sheet": {"about": "In the same cells and methods, the sheet with no defect was searched for a pair of holes or of electrons that traps itself, from joined atoms and broken bonds, and in HSE06 for a single carrier, from a few distortions. A positive depth means that they are lower trapped than in the band, and a negative one that the state is metastable. No barrier to trapping was calculated, and none of this was checked against a measurement.", "states": [{"carriers": "an electron", "structure_in_HSE06": "No bond is made or broken. The largest moment is 0.78 μB, on Mo.", "transition": "(0/-1)", "below_the_conduction_band_eV": {"HSE06": -0.06, "screened hybrid": 0.02}}, {"carriers": "two electrons", "structure_in_HSE06": "No bond is made or broken. The largest moment is 0.80 μB, on Mo.", "transition": "(0/-2)", "below_the_conduction_band_eV": {"HSE06": -0.33, "screened hybrid": -0.24}}]}, "formation_energy_eV_per_formula_unit": {"HSE06": -1.0, "r²SCAN+rVV10": -0.66, "rev-vdW-DF2": -0.53}}, "formation_energy_when_neutral_eV": {"from graphite, N₂ gas and solid Te (P3_121)": {"HSE06": 2.66, "r²SCAN+rVV10": 2.33, "rev-vdW-DF2": 2.26}, "on the two limits": "They are lower bounds, since a guest's own compounds with the host's elements may form first, which can raise them by several eV.", "Mo-rich, with C from graphite and N from N₂ gas": {"HSE06": 2.16, "r²SCAN+rVV10": 2.0, "rev-vdW-DF2": 1.99}, "Te-rich, with C from graphite and N from N₂ gas": {"HSE06": 2.66, "r²SCAN+rVV10": 2.33, "rev-vdW-DF2": 2.26}}, "charge_with_the_Fermi_level_at_mid_gap": {"HSE06": "+1 or 0", "screened hybrid": "+1", "r²SCAN+rVV10": "+1 or 0", "rev-vdW-DF2": "+1"}, "charges_stable_within_the_gap": {"HSE06": [1, 0, -1], "screened hybrid": [1, 0, -1]}, "charge_transition_levels": [{"transition": "(+1/0)", "from_the_vacuum_eV": {"HSE06": -4.42, "screened hybrid": -4.34, "r²SCAN+rVV10": -4.4, "rev-vdW-DF2": -4.38, "r²SCAN+rVV10 with spin–orbit coupling": -4.38}, "above_the_valence_band_eV": {"HSE06": 0.8, "screened hybrid": 1.06, "r²SCAN+rVV10": 0.68, "rev-vdW-DF2": 0.7, "r²SCAN+rVV10 with spin–orbit coupling": 0.56}, "below_the_conduction_band_eV": {"HSE06": 0.77, "screened hybrid": 0.85, "r²SCAN+rVV10": 0.49, "rev-vdW-DF2": 0.41, "r²SCAN+rVV10 with spin–orbit coupling": 0.47}}, {"transition": "(0/-1)", "from_the_vacuum_eV": {"HSE06": -3.85, "screened hybrid": -3.81, "r²SCAN+rVV10": -3.94, "rev-vdW-DF2": -4.07, "r²SCAN+rVV10 with spin–orbit coupling": -3.93}, "above_the_valence_band_eV": {"HSE06": 1.36, "screened hybrid": 1.58, "r²SCAN+rVV10": 1.13, "rev-vdW-DF2": 1.01, "r²SCAN+rVV10 with spin–orbit coupling": 1.01}, "below_the_conduction_band_eV": {"HSE06": 0.2, "screened hybrid": 0.32, "r²SCAN+rVV10": 0.04, "rev-vdW-DF2": 0.1, "r²SCAN+rVV10 with spin–orbit coupling": 0.02}}, {"transition": "(-1/-2)", "from_the_vacuum_eV": {"HSE06": -3.45, "screened hybrid": -3.4, "r²SCAN+rVV10": -3.38, "rev-vdW-DF2": -3.36, "r²SCAN+rVV10 with spin–orbit coupling": -3.37}, "above_the_valence_band_eV": {"HSE06": 1.76, "screened hybrid": 2.0, "r²SCAN+rVV10": 1.7, "rev-vdW-DF2": 1.72, "r²SCAN+rVV10 with spin–orbit coupling": 1.58}, "below_the_conduction_band_eV": {"HSE06": -0.19, "screened hybrid": -0.09, "r²SCAN+rVV10": -0.52, "rev-vdW-DF2": -0.61, "r²SCAN+rVV10 with spin–orbit coupling": -0.54}, "notes_on_the_results": {"caution": ["In HSE06 and the screened hybrid the perfect sheet's own level for trapped electrons is deeper than this one or within 0.2 eV of it, so in this step the defect holds them little better, if at all."]}}], "agreement_of_the_methods": "HSE06, r²SCAN+rVV10 and rev-vdW-DF2 agree on the sign of the formation energy from the elements, and span 0.40 eV, or 15% of the largest. HSE06, screened hybrid, r²SCAN+rVV10 and rev-vdW-DF2 agree on its charge at mid-gap, though a level lies close to there. From the vacuum, the 4 functionals' (+1/0) levels span 0.08 eV, or 5% of HSE06's gap. From the vacuum, the 4 functionals' (0/-1) levels span 0.26 eV, or 17% of HSE06's gap. From the vacuum, the 4 functionals' (-1/-2) levels span 0.09 eV, or 6% of HSE06's gap.", "states": [{"charge": 1, "method": "HSE06", "net_spin_μB": 0, "structure": "One C lies 0.81 Å inwards and 0.47 Å sideways from a site of Te, with 1 N at 1.22 Å and 3 Mo at 1.96 and 2.41 (×2) Å. One N lies 0.25 Å inwards and 0.61 Å sideways from a site of Te, with 1 C at 1.22 Å and 2 Mo at 2.27 Å.", "Bader_charges_e": ["C +0.36", "N -1.41"], "one_electron_levels_in_the_gap_eV": {"HSE06": [], "r²SCAN+rVV10 with spin–orbit coupling": []}, "charge_correction_eV": 0.64, "nearest_atoms": ["C 0.00 -0.54 0.95", "N 0.00 0.54 1.51", "Mo 0.00 -2.18 -0.13", "Mo -1.64 0.96 0.01", "Mo 1.64 0.96 0.01", "Te 0.00 -0.07 -1.91", "Te -1.75 2.99 1.78", "Te 1.75 2.99 1.78", "Te -1.73 -3.11 1.74", "Te 1.73 -3.11 1.74", "Te -3.43 -0.06 1.78", "Te 3.43 -0.06 1.78", "Mo 0.00 4.00 -0.02", "Mo -3.47 -2.10 -0.03", "Mo 3.47 -2.10 -0.03"]}, {"charge": 0, "method": "HSE06", "net_spin_μB": 1, "structure": "One C lies 0.75 Å inwards and 0.50 Å sideways from a site of Te, with 1 N at 1.22 Å and 3 Mo at 1.96, 2.29 and 2.37 Å. One N lies 0.13 Å inwards and 0.56 Å sideways from a site of Te, with 1 C at 1.22 Å and 2 Mo at 2.26 and 2.30 Å. Of the host's atoms, these have drawn together: Mo–Mo from 3.51 to 3.12 Å.", "largest_moments_μB": ["Mo 0.73", "Mo 0.68", "Mo -0.32", "Mo -0.12", "Mo 0.11", "Mo -0.10", "Mo -0.06"], "Bader_charges_e": ["C +0.30", "N -1.37"], "one_electron_levels_in_the_gap_eV": {"HSE06": ["0.45: up, filled, 70% on Mo, 28% on Te"], "r²SCAN+rVV10 with spin–orbit coupling": ["0.56: filled"]}, "nearest_atoms": ["C 0.45 0.26 1.00", "N -0.45 -0.26 1.63", "Mo 1.85 1.03 -0.14", "Mo 0.04 -1.77 0.02", "Mo -1.61 0.89 0.00", "Te -3.43 -0.06 1.76", "Te 0.08 0.03 -1.98", "Te -1.65 -3.11 1.70", "Te 1.84 2.99 1.73", "Te 3.54 -0.02 1.72", "Te -1.65 2.94 1.77", "Te 1.76 -3.03 1.74", "Mo -3.47 -2.08 -0.02", "Mo 0.09 4.01 -0.03", "Mo 3.58 -2.05 -0.03"]}, {"charge": -1, "method": "HSE06", "net_spin_μB": 0, "structure": "One C lies 0.76 Å inwards and 0.46 Å sideways from a site of Te, with 1 N at 1.23 Å and 3 Mo at 1.97, 2.18 and 2.29 Å. One N lies 0.55 Å sideways from a site of Te, with 1 C at 1.23 Å and 2 Mo at 2.23 and 2.36 Å. Of the host's atoms, these have drawn together: Mo–Mo from 3.51 to 2.99 Å.", "largest_moments_μB": ["Mo -0.78", "Mo 0.76", "Mo 0.32", "Mo -0.22", "Mo 0.09", "Mo -0.07", "Mo -0.07"], "Bader_charges_e": ["C +0.18", "N -1.31"], "one_electron_levels_in_the_gap_eV": {"HSE06": ["0.16: up, filled, 68% on Mo, 31% on Te", "0.65: up, filled, 66% on Mo, 27% on Te", "1.45: up, empty, 70% on Mo, 26% on Te", "0.54: down, filled, 67% on Mo, 28% on Te", "1.49: down, empty, 71% on Mo, 24% on Te"], "r²SCAN+rVV10 with spin–orbit coupling": ["0.51 (×2): filled"]}, "charge_correction_eV": 0.67, "nearest_atoms": ["C 0.42 0.27 0.98", "N -0.42 -0.27 1.71", "Mo 1.82 1.06 -0.16", "Mo 0.05 -1.65 0.02", "Mo -1.55 0.87 -0.02", "Te -3.39 -0.05 1.76", "Te 0.10 0.04 -2.05", "Te -1.62 -3.09 1.66", "Te 1.84 3.00 1.71", "Te 3.52 0.01 1.71", "Te 1.75 -3.03 1.72", "Te -1.62 2.94 1.74", "Mo 0.10 4.04 -0.05", "Mo -3.47 -2.05 -0.03", "Mo 3.59 -2.04 -0.02"], "next_states_found": [{"higher_by_eV": {"HSE06": 0.03}, "net_spin_μB": 2, "structure": "One C lies 0.93 Å inwards and 0.54 Å sideways from a site of Te, with 1 N at 1.22 Å and 3 Mo at 2.00 and 2.54 (×2) Å. One N lies 0.41 Å inwards and 0.55 Å sideways from a site of Te, with 1 C at 1.22 Å and 2 Mo at 2.22 Å."}, {"higher_by_eV": {"HSE06": 0.03}, "net_spin_μB": 0, "structure": "One C lies 0.93 Å inwards and 0.54 Å sideways from a site of Te, with 1 N at 1.22 Å and 3 Mo at 2.00 and 2.54 (×2) Å. One N lies 0.40 Å inwards and 0.55 Å sideways from a site of Te, with 1 C at 1.22 Å and 2 Mo at 2.22 Å. Its moments are opposed (a broken-symmetry state), so this isn't a true gap between multiplets."}]}, {"charge": -2, "method": "HSE06", "net_spin_μB": 1, "structure": "One C lies 0.72 Å inwards and 0.50 Å sideways from a site of Te, with 1 N at 1.24 Å and 3 Mo at 1.96 and 2.20 (×2) Å. One N lies 0.50 Å sideways from a site of Te, with 1 C at 1.24 Å and 2 Mo at 2.27 Å. Of the host's atoms, these have drawn together: Mo–Mo from 3.51 to 2.83 Å.", "largest_moments_μB": ["Mo 0.80", "Mo 0.80", "Mo -0.71", "Mo -0.70", "Mo 0.38", "Mo 0.34", "Mo 0.18"], "Bader_charges_e": ["C +0.16", "N -1.31"], "one_electron_levels_in_the_gap_eV": {"HSE06": ["0.16: up, filled, 67% on Mo, 33% on Te", "0.40: up, filled, 65% on Mo, 31% on Te", "0.64: up, filled, 73% on Mo, 24% on Te", "0.62: down, filled, 63% on Mo, 30% on Te, 5% on N"], "r²SCAN+rVV10 with spin–orbit coupling": ["0.13: filled", "0.17: filled", "0.46: filled", "0.54: filled", "0.65: filled"]}, "charge_correction_eV": 2.59, "nearest_atoms": ["C 0.43 0.25 1.02", "N -0.43 -0.25 1.75", "Mo 1.79 1.04 -0.16", "Mo -0.02 -1.64 0.01", "Mo -1.44 0.81 0.00", "Te -1.70 -3.04 1.69", "Te -3.48 0.05 1.69", "Te 3.48 0.03 1.71", "Te 1.77 3.01 1.71", "Te 0.08 0.05 -2.09", "Te -1.72 2.96 1.72", "Te 1.70 -2.97 1.72", "Mo -3.51 -2.03 -0.03", "Mo 3.53 -2.00 -0.04", "Mo 0.04 4.06 -0.04"], "next_states_found": [{"higher_by_eV": {"HSE06": 0.08}, "net_spin_μB": 1, "structure": "One C lies 0.73 Å inwards and 0.50 Å sideways from a site of Te, with 1 N at 1.24 Å and 3 Mo at 1.96, 2.20 and 2.22 Å. One N lies 0.51 Å sideways from a site of Te, with 1 C at 1.24 Å and 2 Mo at 2.25 and 2.29 Å. Of the host's atoms, these have drawn together: Mo–Mo from 3.51 to 2.88 Å. Its moments are opposed (a broken-symmetry state), so this isn't a true gap between multiplets."}, {"higher_by_eV": {"HSE06": 0.12}, "net_spin_μB": 3, "structure": "One C lies 0.73 Å inwards and 0.49 Å sideways from a site of Te, with 1 N at 1.24 Å and 3 Mo at 1.96, 2.20 and 2.22 Å. One N lies 0.51 Å sideways from a site of Te, with 1 C at 1.24 Å and 2 Mo at 2.25 and 2.31 Å. Of the host's atoms, these have drawn together: Mo–Mo from 3.51 to 2.90 Å. Its moments are opposed (a broken-symmetry state), so this isn't a true gap between multiplets."}]}], "lowest_neutral_shapes_of_the_search": [{"method": "r²SCAN+rVV10, roughly, in the small cell", "above_the_lowest_eV": 0.0, "net_spin_μB": 1, "structure": "One C lies 0.76 Å inwards and 0.48 Å sideways from a site of Te, with 1 N at 1.23 Å and 3 Mo at 1.97, 2.28 and 2.34 Å. One N lies 0.10 Å inwards and 0.56 Å sideways from a site of Te, with 1 C at 1.23 Å and 2 Mo at 2.28 and 2.31 Å. Of the host's atoms, these have drawn together: Mo–Mo from 3.54 to 3.11 Å."}, {"method": "r²SCAN+rVV10, roughly, in the small cell", "above_the_lowest_eV": 0.21, "net_spin_μB": 1, "structure": "One C lies 0.70 Å inwards and 0.15 Å sideways from a site of Te, with 1 N at 1.23 Å and 3 Mo at 2.18, 2.20 and 2.29 Å. One N lies 0.25 Å outwards and 0.64 Å sideways from a site of Te, with 1 C at 1.23 Å and 1 Mo at 2.35 Å."}, {"method": "r²SCAN+rVV10, roughly, in the small cell", "above_the_lowest_eV": 0.22, "net_spin_μB": 1, "structure": "One C lies 0.82 Å inwards and 0.43 Å sideways from a site of Te, with 1 N at 1.21 Å and 3 Mo at 1.98, 2.45 and 2.48 Å. One N lies 0.30 Å inwards and 0.67 Å sideways from a site of Te, with 1 C at 1.21 Å and 2 Mo at 2.29 and 2.37 Å."}, {"method": "r²SCAN+rVV10, roughly, in the small cell", "above_the_lowest_eV": 0.73, "net_spin_μB": 1, "structure": "One C lies 0.58 Å sideways from a site of Te, with 1 N at 1.23 Å and 2 Mo at 2.37 and 2.46 Å. From it, that site's other neighbours are 1 Mo at 3.24 Å. One N lies 0.73 Å inwards and 0.39 Å sideways from a site of Te, with 1 C at 1.23 Å and 3 Mo at 2.01, 2.25 and 2.30 Å. Of the host's atoms, these have drawn together: Mo–Mo from 3.54 to 3.14 Å."}], "run_times": ["r²SCAN+rVV10 single point in our DFT code (36 atoms): 14 s on 4 vCPUs (AMD EPYC).", "r²SCAN+rVV10 rough relaxations of the search, up to eight in turn, in our DFT code, 18 runs (37 atoms): 44 to 3,392 s each on 4 vCPUs (AMD EPYC, Intel Xeon).", "relaxations with a learned potential, and not DFT (37 atoms): 15 s on one shared H100.", "relaxations with the learned potential PET-MAD, and not DFT (37 atoms): 71 s on 16 vCPUs (Intel Xeon).", "r²SCAN+rVV10 single point in our DFT code, 6 runs (108 to 109 atoms): 46 to 223 s each on 16 vCPUs (AMD EPYC, Intel Xeon).", "r²SCAN+rVV10 relaxation in our DFT code, 14 runs (109 atoms): 293 to 2,558 s each on 16 vCPUs (AMD EPYC, AMD EPYC 9755, Intel Xeon).", "HSE06 single point in our DFT code (108 atoms): 408 s on 16 vCPUs (AMD EPYC).", "HSE06 relaxation in our DFT code, 18 runs (109 atoms): 18 to 89 s each on one H100.", "HSE06 search for a lower electronic state in our DFT code, 5 runs (109 atoms): 89 to 318 s each on one H100.", "r²SCAN+rVV10 search for a lower electronic state in our DFT code, 5 runs (109 atoms): 912 to 1,897 s each on 16 vCPUs (AMD EPYC, Intel Xeon).", "screened hybrid single point in our DFT code (108 atoms): 43 s on one H200.", "screened hybrid single point with a search for a lower electronic state in our DFT code, 4 runs (109 atoms): 83 to 221 s each on one H100.", "rev-vdW-DF2 single point in our DFT code (108 atoms): 52 s on 16 vCPUs (AMD EPYC).", "rev-vdW-DF2 relaxation with a search for a lower electronic state in our DFT code, 4 runs (109 atoms): 97 to 974 s each on 16 vCPUs (AMD EPYC, Intel Xeon).", "r²SCAN+rVV10 spin–orbit single point in our DFT code (108 atoms): 17 s on one H100.", "r²SCAN+rVV10 spin–orbit single point with a search for a lower electronic state in our DFT code, 4 runs (109 atoms): 48 to 87 s each on one H100."]}